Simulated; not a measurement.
{"formula": "CaTiN2", "space_group": "R-3m", "property": "band gap", "method": {"name": "HSE06, without phonons or spin–orbit coupling, but for the values that name the coupling", "program": "dft", "known_error": "In our tests on 27 semiconductors to which it gave under 1 eV, HSE06 missed the measured gap by 0.2 eV on average."}, "notes": ["Coordinates of k are in the reciprocal axes of the conventional cell."], "values": {"band_gap_eV": 0.85, "gap_type": "indirect", "valence_top_at": "Γ", "conduction_bottom_at": "zone-boundary point k = (0, 0.5, 1)", "least_direct_gap_eV": 2.06, "least_direct_gap_at": "zone-boundary point k = (0, 0.5, 1)", "band_gap_with_spin_orbit_eV": 0.84}, "structure": {"cell": {"a": 3.124, "c": 16.346}, "sites": [["Ca", "3a", 0, 0, 0], ["Ti", "3b", 0, 0, 0.5], ["N", "6c", 0, 0, 0.235]], "relaxed_in": "r²SCAN", "starting_structure": "a calculated one from the Alexandria database"}, "ground_state": {"method": "r²SCAN", "program": "dft", "energy_above_hull_meV_per_atom": 35, "band_gap_eV": 0.26, "magnetic_order": "none"}, "notes_on_the_results": {"notes": ["The gap with spin–orbit coupling is HSE06's, less the 0.01 eV that the coupling takes from the gap in r²SCAN on this structure.", "The remaining notes are on the crystal's structure and ground state.", "The crystal lies 35 meV per atom above another structure of this formula, a measured one (COD 4002732) in space group Pmmn."]}, "run_times": {"this_property": ["HSE06 single point, 2 runs (4 atoms, 432 k-points): 8 to 15 s each on 16 vCPUs (Intel Xeon).", "r²SCAN+SOC single point with band energies (4 atoms, 432 k-points, with a search for the band edges over many further k-points): 11 s on 4 vCPUs (Intel Xeon).", "Together these used 6.9 vCPU-minutes.", "Of these, the runs added for a study of the band edges with spin–orbit coupling (methods run: r²SCAN+SOC) used 44 vCPU-seconds.", "A calculation may also rest on runs that weren't added for it."]}}